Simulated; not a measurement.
{"material": "amorphous Si₉₁Ca₉ oxynitride with 12% N", "nominal_atomic_percent": {"Ca": 3.21, "N": 7.72, "O": 56.59, "Si": 32.48}, "how_its_cells_were_made": "The learned potential PET-MAD-S 1.6 cooled 6 melts of about 102 atoms (starting temperature 4000 to 4500 K) at 88 to 99 K/ps, with its pressure corrected to DFT's, to 45% of their starting temperature, and then to 300 K in a few ps. VASP, in r²SCAN+rVV10 without spin, then relaxed each glass's atoms and volume at 0 K. Springs kept the hot anions from pairing. So fast a quench leaves more disorder than a real glass has, and the composition may really crystallise or unmix.", "cell": "Number 1 of 6. One cell's values scatter about the glass's.", "atoms_in_the_cell": {"Ca": 3, "N": 8, "O": 57, "Si": 33}, "structure": {"method": "A learned potential's quench, last relaxed in r²SCAN+rVV10 by our DFT code.", "cubic_cell_side_angstrom": 11.422, "positions_angstrom": {"Ca": [[2.86, 9.46, 0.91], [2.23, 6.97, 3.38], [7.01, 2.83, 7.55]], "N": [[1.1, 4.4, 7.4], [2.83, 3.1, 9.42], [3.39, 5.8, 6.48], [0.27, 3.84, 9.96], [5.95, 11.38, 0.64], [9.52, 5.89, 10.26], [2.71, 2.69, 0.79], [2.82, 2.49, 6.64]], "O": [[4.89, 1.57, 7.96], [4.69, 4.13, 8.01], [0.01, 3.61, 3.04], [4.57, 4.55, 11.25], [8.85, 9.1, 2.97], [7.87, 4.1, 8.97], [0.63, 9.38, 5.51], [8.27, 10.05, 0.54], [5.83, 5.93, 1.75], [0.14, 6.18, 0.05], [3.9, 7.75, 2.11], [7.63, 6.67, 8.36], [2.91, 9.08, 10.15], [8.16, 1.34, 0.91], [0.93, 1.2, 10.68], [1.56, 4.89, 4.69], [4.82, 9.89, 5.04], [9.97, 1.61, 9.77], [6.28, 1.81, 2.65], [4.58, 6.27, 4.07], [5.03, 6.64, 8.57], [9.64, 7.81, 0.91], [5.97, 10.84, 7.12], [5.24, 11.03, 9.63], [8.42, 1.24, 7.6], [9.71, 10.57, 8.78], [6.86, 5.82, 10.76], [4.93, 2.08, 10.65], [10.9, 8.47, 7.62], [8.76, 3.05, 2.7], [6.08, 5.76, 6.28], [6.39, 8.08, 3.17], [10.75, 8.52, 10.17], [7.75, 0.31, 9.98], [0.9, 6.87, 6.0], [1.59, 9.02, 3.05], [10.22, 3.89, 0.73], [2.5, 2.63, 3.94], [3.31, 0.15, 11.35], [2.16, 8.5, 7.58], [2.45, 10.98, 4.64], [10.69, 10.24, 1.36], [6.88, 10.74, 3.05], [2.59, 5.69, 9.13], [7.42, 9.49, 5.19], [1.49, 0.17, 1.54], [3.34, 10.75, 7.95], [6.88, 3.71, 0.93], [0.05, 11.15, 3.68], [4.5, 1.16, 4.99], [5.97, 8.27, 6.89], [0.89, 10.28, 8.91], [4.68, 3.79, 5.08], [4.34, 11.24, 2.8], [0.53, 1.87, 8.09], [10.68, 1.47, 1.83], [0.37, 2.64, 5.46]], "Si": [[7.97, 5.55, 9.57], [4.83, 0.49, 10.92], [1.64, 4.34, 9.07], [4.01, 11.14, 4.4], [0.07, 2.1, 9.66], [5.21, 7.06, 2.7], [10.33, 7.21, 11.0], [1.18, 10.08, 4.18], [1.12, 2.75, 6.89], [1.08, 3.38, 4.2], [11.39, 0.06, 2.1], [1.72, 5.49, 6.24], [10.73, 4.83, 10.94], [10.89, 9.51, 8.89], [3.89, 5.61, 8.15], [3.63, 2.52, 5.13], [3.72, 3.16, 11.01], [4.71, 5.4, 5.44], [6.02, 5.0, 0.43], [0.8, 8.34, 6.71], [5.83, 0.27, 2.3], [2.4, 9.63, 8.77], [7.37, 9.31, 3.58], [10.26, 3.0, 2.07], [7.49, 2.52, 1.8], [2.1, 1.22, 0.4], [6.07, 9.63, 6.07], [7.59, 0.04, 0.11], [9.37, 9.31, 1.45], [6.27, 6.85, 7.54], [3.77, 2.75, 8.06], [8.98, 0.61, 8.92], [4.82, 11.34, 8.13]]}}, "density": {"method": "The volume that VASP's r²SCAN+rVV10 gave after the learned potential's quench.", "known_error": "It was 4% from the measured density (root mean square) in 45 oxide glasses and dense films.", "g_per_cm3": 2.31}, "thermal_conductivity": {"method": "Calculated by the harmonic theory of Allen and Feldman, in r²SCAN+rVV10 without spin, by our plane-wave PAW DFT code. That relaxed the cell's atoms again at its volume, to 0.003 eV/Å, and found its force constants by perturbation theory, at 500 eV and Γ. They were interpolated to 4×4×4 wavevectors, with the long-ranged forces of the Born charges. A mode's diffusivity sums its couplings to the others by the heat flux, and we gave that sum's delta function a Gaussian's standard deviation of 1.5 meV, which is four spacings of the lower half of the modes. The modes have Bose–Einstein statistics, and the structure is frozen at every temperature. Anharmonicity, the long free paths of sound waves, any electrons' heat and a film's interfaces are left out.", "known_error": "It usually reads low, and it failed its check on films. For about 55 bulk oxide glasses at room temperature, it gave a median 0.8 of the measured value, and 0.65 to 1.1 for eight in ten. About a quarter of those were measured as diffusivities, which we multiplied by our own heat capacities. For 19 oxide and nitride films the median was 0.8 too, but that range was 0.5 to 1.6, and it predicted the changes between one laboratory's films no better than assuming none. In–Zn and In–Ga–Zn oxides read 0.45 to 0.75, and no oxide of Hf or Zr could be checked. Other temperatures are nearly unchecked, and the cold values can be much lower still, as Si₃N₄'s was at 100 K.", "at_300_k_w_per_m_k": 0.877, "along_x_y_and_z_at_300_k_w_per_m_k": [0.796, 0.993, 0.842], "by_temperature_w_per_m_k": {"100 K": 0.423, "150 K": 0.598, "200 K": 0.721, "250 K": 0.81, "300 K": 0.877, "400 K": 0.97, "500 K": 1.03, "600 K": 1.07}}, "dielectric_response": {"method": "Perturbation theory in r²SCAN+rVV10 by our DFT code, on a shifted 2×2×2 mesh, with the ions' part from the harmonic modes at Γ. One soft mode can dominate that part in a cell.", "known_error": "These weren't themselves checked against measurements. In 356 oxide cells both constants were a median 2% above those of a method in VASP, whose static constant erred by about 25% against measured oxides. That one was 1.6 to 1.8 times too high for five of nine films with much La or Zr, and only 0.4 to 0.6 of the four highest measured constants, those of Nb₂O₅, SrTa₂O₆, LaLuO₃ and a bismuth borate.", "electronic_dielectric_constant": 2.32, "static_dielectric_constant": 4.71, "mean_born_charges_e": {"Ca": 2.33, "N": -1.91, "O": -1.65, "Si": 3.11}}, "run_times": ["r²SCAN+rVV10 relaxation, perturbation theory with a field and Allen–Feldman sums in our DFT code (101 atoms): 420 s on 16 vCPUs (AMD EPYC)."]}